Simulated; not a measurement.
{"fragment": "Ta((CH3)3CN)(N(CH3)2)(NH2)", "formula": "TaC6H17N3", "face": "ε-TaN(10-11)", "about": "Part of a network of reactions for the thermal atomic layer deposition of TaN on itself. The slab was cut from the crystal at rev-vdW-DF2's lattice (a = 5.210, c = 2.913 Å), and is 9.2 Å thick, with its lowest 58% of atoms held and N outermost. In rev-vdW-DF2 it had the lowest surface energy of 12 endings with the film's own formula, of 4 low-index faces that aren't polar, each in its smallest cell. In rev-vdW-DF2's tests of this slab with Cl, CO and an adatom, a finer k-mesh than the energies' moved an energy of adsorption by up to 0.02 eV (0.7%), a wider cell (where the site was the same) by 0.006 eV (0.3%), and more held layers by 0.03 eV (1.1%), where the percentages are of those energies' mean size. Vibrations are taken on a rigid slab, so by the reduced mass the stretch of a bond to one of its N, other than H's, can be a quarter or more too low. The film is taken to be this form of the crystal, though it may grow in another, or be amorphous.", "method": "Plane-wave PAW DFT. rev-vdW-DF2 made the structures and vibrations, from starts that learned potentials proposed, and r²SCAN+rVV10, optB88-vdW and RPBE are single points on those structures. optB88-vdW is close kin to rev-vdW-DF2, so their agreement shows little, and RPBE has no dispersion, so it binds large fragments too weakly. A star marks what is adsorbed. Each fragment is alone in its cell on a clean face, where a film that grows is crowded and rough. Energies are electronic, with no zero-point energy unless they say so. The slab is Ta84N84, with its lowest 98 atoms held, in a cell of 1.96 nm² by 27.5 Å, with a dipole correction. Its k-mesh is 2×2 shifted for structures and 2×2 shifted for energies, which are extrapolated from a Gaussian smearing of 0.2 eV. Each energy had a search for lower electronic states. rev-vdW-DF2's also tested for a magnet, and the other methods have spin only where it found one. Free molecules and solids were relaxed in rev-vdW-DF2 too, in cells and meshes of their own, and each method has one cutoff for them and the slab. Atoms count as bonded within 1.22 times the sum of their covalent radii plus 0.1 Å, and hollows of different stacking aren't told apart. Wavenumbers are with the slab held still, so by the reduced mass the stretch of a bond to one of its atoms is too low, by up to about half where that atom is much the lighter.", "search": "The learned potential PET-MAD relaxed 112 starts, which were made by docking it at random sites. It then tried 96 changes to the lowest. Another learned potential relaxed 144 more starts. DFT relaxed 4 of the proposed structures.", "known_errors": ["Against 9 binding energies of H, O and small molecules on Ru, Rh and Ir, derived from measurements, the mean absolute error was 0.33 eV (29% of the mean size) in rev-vdW-DF2, 0.49 (43%) in r²SCAN+rVV10, 0.33 (29%) in optB88-vdW and 0.29 (25%) in RPBE. In rev-vdW-DF2, all of them were too strong. RPBE's error is mostly that of NH₃ and two alkanes, which it binds too weakly or not at all. In rev-vdW-DF2, 7 differences between them of over 0.2 eV (0.61 on average) were 25% off, and 100% had the right sign. So rev-vdW-DF2 missed our pass mark (0.2 eV and 25%, with differences under 50% off and 85% right in sign). Trends between faces are barely tested. No measured case had a halogen, a precursor or a large ligand, or was on Mo or a compound.", "In all 26 whole reactions that were checked against tabulated enthalpies (of metal halides, carbonyls and RuO₄), all four methods put the way from the gaseous precursor to the film too far uphill, by a mean 1.6 to 1.9 eV a molecule (47% to 57% of the mean size). Their spread doesn't show this error, and how it's shared among the steps is unknown.", "A random 75 early fragments were searched again, about three times as hard and from another seed. In rev-vdW-DF2 that found a state over 0.1 eV lower (3% of a mean formation energy) in 6 of them, by at most 0.8 eV. The larger ones among them had had about 50 to 65 starts on PET-MAD, where later ones have 112."], "first_starts_that_became_something_else_on_PET-MAD": {"Ta((CH3)3CN)(N(CH3)2)* + NH2*": 6}, "formation_energy_eV": {"reaction": "Ta(solid) + 6 CH4(g) + 3 NH3(g) → Ta((CH3)3CN)(N(CH3)2)(NH2)* + 8 H2(g)", "rev-vdW-DF2": -0.11, "r²SCAN+rVV10": 0.06, "optB88-vdW": -0.55, "RPBE": 3.24, "range": "3.79 eV, 383% of their mean size (0.61 eV without RPBE)", "signs": "differ"}, "in_rev-vdW-DF2": {"bonded": "Ta to 1 N and 4 Ta; N to 1 Ta (×2)", "bonds_to_the_slab_Å": {"Ta1–N(s)": [2.18], "Ta1–Ta(s)": [2.8, 3.06, 3.25, 3.53], "N15–Ta(s)": [2.05], "N20–Ta(s)": [2.24]}, "own_bonds_Å": {"C2–C6": 1.54, "C6–C7": 1.53, "C6–C11": 1.53, "Ta1–N15": 2.01, "C6–N15": 1.49, "Ta1–N20": 2.19, "C16–N20": 1.48, "N20–C21": 1.49, "Ta1–N25": 1.98}, "bader_charge_e": -0.27, "bader_charges_e": {"Ta1": 1.81, "C2": -0.03, "C6": 0.34, "C7": 0.02, "C11": 0.02, "N15": -1.34, "C16": 0.3, "N20": -1.2, "C21": 0.28, "N25": -1.2}, "work_function_eV": {"clean": 4.27, "with_it": 3.57}, "d_band_centre_of_the_bonded_atoms_when_clean_eV": 0.9, "largest_move_of_a_slab_atom_Å": 0.22, "wavenumbers_cm-1": "51 61 77 89 101 108 131 152 162 169 190 195 226 234 250 252 264 270 284 296 311 349 385 395 420 464 485 498 524 597 634 646 762 885 891 896 917 926 1006 1010 1013 1073 1088 1129 1160 1197 1199 1200 1341 1348 1374 1386 1410 1415 1418 1419 1423 1430 1433 1437 1447 1452 1461 1475 2859 2885 2904 2932 2937 2948 2966 2971 2988 3001 3003 3008 3018 3026 3029 3303 3458", "poses_and_their_eV_above_it_on_the_structures_mesh": [["Ta to 1 N and 4 Ta; N to 1 Ta (×2)", 0.0], ["Ta to 1 N and 4 Ta; N to 1 Ta (×2)", 0.04], ["Ta to 2 N and 4 Ta; N to 1 Ta (×2)", 0.32]], "structure_Å": "Ta1 0.00 0.00 1.38; C2 -1.83 -0.18 3.72; H3 -2.24 -0.06 4.73; H4 -0.76 0.14 3.80; H5 -1.87 -1.24 3.46; C6 -2.61 0.67 2.70; C7 -4.04 0.12 2.60; H8 -4.51 0.12 3.59; H9 -4.04 -0.91 2.20; H10 -4.65 0.74 1.92; C11 -2.65 2.13 3.16; H12 -3.15 2.21 4.14; H13 -1.64 2.56 3.24; H14 -3.21 2.75 2.44; N15 -1.92 0.61 1.38; C16 -0.32 -3.06 2.21; H17 0.04 -4.09 2.03; H18 -0.48 -2.92 3.29; H19 -1.29 -2.96 1.70; N20 0.66 -2.07 1.70; C21 1.86 -2.13 2.58; H22 2.26 -3.16 2.59; H23 1.59 -1.85 3.62; H24 2.64 -1.45 2.22; N25 1.08 1.34 2.35; H26 2.00 1.65 2.00; H27 0.74 2.00 3.06; Ta(s) 0.42 0.67 -1.30; Ta(s) -2.06 -1.77 -0.87; Ta(s) 1.25 -2.10 -0.46; Ta(s) -2.21 1.57 -0.41; N(s) 1.76 -0.15 0.11"}, "run_times": ["a search for a fragment's poses with the learned potential PET-MAD (195 atoms): 1,623 s on 16 vCPUs (AMD EPYC).", "relaxations with a learned potential, and not DFT (195 atoms): 52 s on one shared H100.", "rev-vdW-DF2 relaxation of a slab, 5 runs (168 to 195 atoms): 202 to 2,049 s each on 16 vCPUs (AMD EPYC, Intel Xeon).", "a run of the DFT code that needed more memory, 2 runs (168 to 195 atoms): 312 to 490 s each on 16 vCPUs (AMD EPYC, Intel Xeon).", "rev-vdW-DF2 single point on a slab, with a search for lower electronic states, 2 runs (168 to 195 atoms): 556 to 890 s each on 32 vCPUs (AMD EPYC, Intel Xeon).", "r²SCAN+rVV10 single point on a slab, with a search for lower electronic states, 2 runs (168 to 195 atoms): 756 to 1,000 s each on 16 vCPUs (Intel Xeon).", "optB88-vdW single point on a slab, with a search for lower electronic states, 2 runs (168 to 195 atoms): 496 to 862 s each on 16 vCPUs (Intel Xeon).", "RPBE single point on a slab, with a search for lower electronic states, 2 runs (168 to 195 atoms): 248 to 431 s each on 16 vCPUs (Intel Xeon).", "rev-vdW-DF2 single point on a slab, with a search for lower electronic states (168 atoms): 192 s on 16 vCPUs (AMD EPYC).", "rev-vdW-DF2 force constants of an adsorbate by finite differences in the DFT code, 5 runs (195 atoms): 2,631 to 6,231 s each on 16 vCPUs (AMD EPYC, Intel Xeon)."]}